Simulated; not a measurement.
{"title": "PF₃ breaking the last Si–O back bond of (*O)SiF₃, on α-cristobalite SiO₂(101) with 4.9 single silanols per nm² (after 2 HF)", "sort": "cleavage of the last back bond", "process": "chemical etching, by neutral molecules or atoms in a vacuum, with no ions, light or solvent", "equation": "(*O)SiF₃ + PF₃(g) → *OPF₂ + SiF₄(g)", "notation": "A star marks an atom that is bound to the rest of the solid, a dot a dangling bond, and (g) one molecule or atom in the gas.", "surface": "α-cristobalite SiO₂(101) with 4.9 single silanols per nm². On the reacting Si atom, F took the place of OH. The surface had already been through (*O)₃SiF + HF(g) → (*O)₂SiF₂ + *OH. Then came (*O)₂SiF₂ + HF(g) → (*O)SiF₃ + *OH. Each earlier step gave the lowest such product that a search found, whatever its barrier.", "molecules": ["PF₃, phosphorus trifluoride"], "series": [{"series": "A molecule breaks one of a surface atom's bonds (the proton's relay: none; the surface: α-cristobalite SiO₂(101) with 4.9 single silanols per nm²; the site: 1; the bond: to *O (a back bond); the atom's end groups: F₃; the atom's bonds to the solid: 1; the earlier steps: 2 × HF)", "what_changes": "the etchant", "here": "PF₃"}, {"series": "A molecule breaks one of a surface atom's bonds (the etchant: PF₃; the proton's relay: none; the atom's end groups: F₃; the atom's bonds to the solid: 1; the earlier steps: 2 × HF; the kind of bond: one to the solid)", "what_changes": "the surface and its site", "here": "α-cristobalite SiO₂(101) with 4.9 single silanols per nm²; site 1; (*O)SiF₃; bond to *O (a back bond)"}, {"series": "A molecule breaks one of a surface atom's bonds (the etchant: PF₃; the proton's relay: none; the surface: α-cristobalite SiO₂(101) with 4.9 single silanols per nm²; the site: 1; the atom's end groups at first: F; the kind of bond: one to the solid; the earlier steps' gas: HF)", "what_changes": "the number of earlier steps on that atom", "here": "2, (*O)SiF₃, bond to *O (a back bond)"}], "method": {"slab": "The slab was cut from the bulk crystal, with two sheets of tetrahedra. Its lowest layers are held at the bulk's places, and their cut bonds are capped with H. Its top was annealed with the learned potential PET-MAD-S 1.6, and r²SCAN+rVV10 then chose among several forms. For this record DFT relaxed all but the 40 held atoms of the slab's 115 (Si₃₂H₁₇O₆₃F₃), in a periodic cell of 12.86 by 12.86 Å at 99° (1.63 nm²) that is 22.5 Å high. The cell's sides and the held atoms' places were set beforehand, with our DFT code, another plane-wave PAW code.", "dft": "Plane-wave PAW DFT in VASP 6.6.1, with a cutoff of 500 eV, the Γ point alone, Gaussian smearing of 0.01 eV and a dipole correction. Each gas is one molecule in a box, at the same cutoff. The PAW datasets are VASP's F_GW_new, H_GW, O_GW_new, P_h and Si, whose projectors are applied in real space on slabs. Structures were converged on r²SCAN+rVV10's own forces, to 0.03 eV/Å unless a doubt says otherwise, by our optimiser, in which a learned potential only chooses the next point. Each energy is then a single point from a fresh start, with its total moment held at a whole number. Where a closed shell on a slab had orbitals that polarise easily, or a narrow gap, a start with opposed moments was tried too, and a triplet if that won, if the gap was narrow or, in r²SCAN+rVV10, if one atom had filled and empty levels close together. A molecule with a small gap was tried at other total moments. Other methods began from r²SCAN+rVV10's moments, and on a slab kept an open shell's total. The lowest state is given, and that search can miss a lower one. The values in HSE06-D3(BJ), rev-vdW-DF2 and RPBE are such single points on r²SCAN+rVV10's structures, and not those methods' own minima or saddles. RPBE has no dispersion term, so can put a state that dispersion binds, as it does a large adsorbed molecule, far too high. Short launches in RPBE start each run, seed its spins, and print the charges of r²SCAN+rVV10's orbitals, which they then hold still. Their energies and forces, of which VASP can warn, aren't used. HSE06's exact exchange is on VASP's coarser grid (PRECFOCK = Fast), which by an estimate puts about 1% of such cases off by 0.02 to 0.05 eV, or over 10% of a small value.", "search": "Paths were searched with the potential PET-MAD (PET-MAD-S 1.6, learned from r²SCAN without spin), with D3(BJ) added. From 1 choice of reacting atoms it relaxed 240 poses with the bonds half made, tried to climb from 48 of them to saddles, and drove the bonds from 78 other starts, and found 0 paths. A path, or another reaction altogether, may exist. Beside those counts, a second search from 40 new starts, with another learned potential, offered DFT no further path. The lowest product was also sought by a second search, from new starts.", "zero_point_terms": "They are harmonic, from the vibrations of 10 atoms at and around the reacting bonds, with all the others held. DFT's are from central differences of 0.03 Å, which soften the turning of an X–H, so that a free H₂'s or HF's reads up to about 200i cm⁻¹. "}, "known_errors": ["Where 17 saddles from the same search were set against experiments, mostly for small molecules on silicon and metals, r²SCAN+rVV10's energy from the gas was off by 0.38 eV on average (70% of their mean size), and too low in 16. Against seven measured activation energies of eliminations from silanes, halodisilanes and germanes in the gas, r²SCAN+rVV10 with zero-point terms was off by 0.18 eV on average (8%), and missed our mark on the changes between like reactions (0.28 eV off, or about 100% of their mean size). On those molecules ωB97M-V (7%) and CCSD(T) (5%) met our marks. The highest step of one atom's removal didn't predict the measured activation energies of eight whole etches of Si and SiO₂, and missed our mark. Three of those, all by halogens or their atoms, had a stage for which no path to a stable product was found, and the other five were off by 0.8 eV on average (about 80%). These checks, and any counts of repeated searches, are from calculations in our DFT code, another code. The quickest 26 of 28 steps that were searched afresh in both codes had the same sort of outcome, though in one a search found only a part of the path. Their r²SCAN+rVV10 barriers and other energies differed by a mean 0.018 eV (under 2%), and by at most 0.05 eV but for two reaction energies (0.13 and 0.28 eV), whose searches probably found different products. The other 2 weren't compared.", "In a random 44 steps with a whole barrier, a harder search from another seed moved that by a mean 0.04 eV (3%), and lowered no highest saddle by over 0.05 eV, but in two it found only a barrier 0.3 or 0.5 eV (5 or 48%) higher. Of eight with a partial or stray path, it lowered one by 1.05 eV (75% of those barriers' mean). Of 11 with no barrier, it gave a saddle in one. ", "Energies are electronic ones, extrapolated to no smearing, with no zero-point, thermal or entropy terms and no spin–orbit coupling. They hold for this slab and coverage, and the slab's size wasn't varied for this case.", "A surface that earlier steps prepared may not be in its lowest form. "], "reacting_bonds": {"mechanism_searched": "The reacting Si atom gains F, and the O atom from which it parts gains PF₂.", "where_the_product's_search_began": "directly", "bonds_to_form": ["Si81–F117", "O85–P116"], "bonds_to_break": ["F117–P116", "Si81–O85"]}, "outcome": "No path for this step was found, so the barrier is unknown. The search ended thus: “The search with the potential found no path.” The product is the lowest that a separate search with the potential found, relaxed by DFT.", "values": [{"quantity": "barrier", "definition": "No path was found.", "eV": null}, {"quantity": "reaction energy", "definition": "The energy of the products apart less that of the reactants apart. It's negative where the step releases energy.", "eV": {"r²SCAN+rVV10": 0.06, "HSE06-D3(BJ)": 0.08, "rev-vdW-DF2": 0.04, "RPBE": 0.03}, "agreement": "The slab's 3 methods with dispersion agree on the sign, and span 0.04 eV.", "zero_point_term_to_add_eV": {"r²SCAN+rVV10": 0.0}}], "states": {"about": "All of these are r²SCAN+rVV10's, unless a key names another method. An atom's number is its place in the cell, and a bonded neighbour is any atom within about 1.3 times the sum of the covalent radii, which at a saddle can be a mere contact. A slab's gap and edges are those of the whole thin slab at its k-points, surface states and underside included, so they aren't the material's own. Where a molecule has no bound empty level, its LUMO is a state of its box. The dipole is the whole cell's, and is positive where its positive end is on top. Bader's charges are from VASP's smooth valence density, in basins that critic2 found, and in tests lay up to 0.23 e from those of our DFT code (about 6% of Si's, and 10% of H's). ", "in_order": [{"state": "the surface before the step", "is": "a minimum", "lengths_Å": {"Si81–O85": 1.59}, "bonded_neighbours_Å": {"Si81": "F111 1.57, F114 1.57, F112 1.57, O85 1.59", "O85": "Si81 1.59, Si61 1.62"}, "bader_charges_e": {"Si81": 3.28, "O85": -1.62}, "gap_eV": {"r²SCAN+rVV10": 6.63, "HSE06-D3(BJ)": 7.74}, "band_edges_from_the_vacuum_eV": {"r²SCAN+rVV10": {"highest_filled": -8.25, "lowest_empty": -1.62}, "HSE06-D3(BJ)": {"highest_filled": -9.18, "lowest_empty": -1.44}}, "dipole_e_Å": -0.17, "angles_deg": {"Si81–O85–Si61": 147}}, {"state": "the arriving gas", "is": "a molecule of PF₃", "lengths_Å": {"F117–P116": 1.57}, "bonded_neighbours_Å": {"P116": "F117 1.57, F118 1.57, F119 1.57", "F117": "P116 1.57"}, "bader_charges_e": {"P116": 2.4, "F117": -0.8}, "homo_lumo_gap_eV": {"r²SCAN+rVV10": 7.1, "HSE06-D3(BJ)": 8.04}}, {"state": "the surface after the step", "is": "a minimum", "lengths_Å": {"O85–P116": 1.61}, "bonded_neighbours_Å": {"O85": "P116 1.61, Si61 1.63", "P116": "F119 1.58, F118 1.59, O85 1.61"}, "bader_charges_e": {"O85": -1.56, "P116": 2.35}, "gap_eV": {"r²SCAN+rVV10": 5.98, "HSE06-D3(BJ)": 6.84}, "band_edges_from_the_vacuum_eV": {"r²SCAN+rVV10": {"highest_filled": -7.47, "lowest_empty": -1.49}, "HSE06-D3(BJ)": {"highest_filled": -8.18, "lowest_empty": -1.34}}, "dipole_e_Å": -0.11}, {"state": "the leaving gas", "is": "a molecule of SiF₄", "lengths_Å": {"Si81–F117": 1.56}, "bonded_neighbours_Å": {"Si81": "F114 1.56, F112 1.56, F111 1.56, F117 1.56", "F117": "Si81 1.56"}, "bader_charges_e": {"Si81": 3.3, "F117": -0.82}, "homo_lumo_gap_eV": {"r²SCAN+rVV10": 10.5, "HSE06-D3(BJ)": 11.51}}]}, "structures": {"about": "Positions in Å of the reacting groups and the atoms that hold them, with the vacuum along +z. The minima and saddles are r²SCAN+rVV10's. The slab is periodic in its plane, so two bonded atoms may be printed a cell apart.", "the surface before the step": "Si61 7.44 14.22 11.84; Si81 5.88 13.59 14.41; O85 6.38 13.61 12.90; F111 4.89 14.76 14.73; F112 7.10 13.71 15.39; F114 5.17 12.22 14.70", "the surface after the step": "Si61 9.51 1.48 11.83; O85 8.51 0.77 12.91; P116 8.78 0.05 14.32; F118 7.45 -0.81 14.35; F119 8.28 1.20 15.28"}, "run_times": ["r²SCAN+rVV10 relaxation in VASP, with the learned potential PET-MAD choosing the steps, 2 runs (111 atoms): 562 to 824 s each on 16 vCPUs (AMD EPYC).", "r²SCAN+rVV10 single point in VASP, after a rough start in RPBE, 14 runs (111 to 115 atoms): 250 to 493 s each on 32 vCPUs (AMD EPYC, Intel Xeon).", "search for the lowest product with the learned potential PET-MAD and D3(BJ), 3 runs (113 to 119 atoms): 314 to 752 s each on 16 vCPUs (AMD EPYC).", "r²SCAN+rVV10 relaxation of a molecule in VASP, with the learned potential PET-MAD choosing the steps, 4 runs (2 to 5 atoms): 107 to 199 s each on 8 vCPUs (AMD EPYC, Intel Xeon).", "r²SCAN+rVV10 single point of a molecule in VASP, after a rough start in RPBE, 4 runs (2 to 5 atoms): 82 to 167 s each on 8 vCPUs (AMD EPYC, Intel Xeon).", "r²SCAN+rVV10 relaxation in VASP, with the learned potential PET-MAD choosing the steps, 12 runs (113 to 115 atoms): 298 to 813 s each on 32 vCPUs (AMD EPYC, Intel Xeon).", "relaxations with the learned potential PET-MAD and D3(BJ) (115 atoms): 637 s on 8 vCPUs (AMD EPYC).", "search for the step's paths with the learned potential PET-MAD and D3(BJ), 2 runs (119 atoms): 11,235 to 18,431 s each on 16 vCPUs (AMD EPYC).", "starts for a second search with the learned potential PET-MAD and D3(BJ), 2 runs (119 atoms): 384 to 589 s each on 8 vCPUs (AMD EPYC).", "searches for saddles and their ends with a learned potential, and not DFT, 2 runs (119 atoms): 160 to 187 s each on one shared H100.", "first guesses at the step's saddles with the learned potential PET-MAD and D3(BJ) (119 atoms): 818 s on 16 vCPUs (AMD EPYC).", "relaxations with a learned potential, and not DFT (114 atoms): 27 s on one shared H100.", "checks of the proposed structures with the learned potential PET-MAD and D3(BJ) (119 atoms): 41 s on 8 vCPUs (AMD EPYC).", "rev-vdW-DF2 single point of a molecule in VASP, after a rough start in RPBE, 2 runs (4 to 5 atoms): 32 to 34 s each on 8 vCPUs (AMD EPYC).", "RPBE single point of a molecule in VASP, after a rough start in RPBE, 2 runs (4 to 5 atoms): 15 to 20 s each on 8 vCPUs (AMD EPYC).", "HSE06-D3(BJ) single point of a molecule in VASP, after a rough start in RPBE, 2 runs (4 to 5 atoms): 27 to 28 s each on 8 vCPUs (AMD EPYC).", "rev-vdW-DF2 single point in VASP, after a rough start in RPBE, 2 runs (114 to 115 atoms): 169 to 181 s each on 16 vCPUs (AMD EPYC).", "RPBE single point in VASP, after a rough start in RPBE, 2 runs (114 to 115 atoms): 145 to 150 s each on 16 vCPUs (AMD EPYC).", "HSE06-D3(BJ) single point in VASP, after a rough start in RPBE, 2 runs (114 to 115 atoms): 350 to 411 s each on 32 vCPUs (AMD EPYC).", "r²SCAN+rVV10 force constants by finite differences in VASP, 2 runs (114 to 115 atoms): 2,012 to 2,733 s each on 32 vCPUs (AMD EPYC).", "r²SCAN+rVV10 force constants by finite differences in VASP, 2 runs (4 to 5 atoms): 601 to 644 s each on 8 vCPUs (AMD EPYC)."]}